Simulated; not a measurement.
{"formula": "Mg4In5Ga", "space_group": "P4/mmm", "property": "plasma frequency and Fermi velocity", "method": {"name": "r²SCAN", "program": "The DFT code and BoltzTraP2 26.3.1", "known_error": "In our tests on 28 metals, its plasma frequencies missed the measured ones by 13% in the median and were mostly too high, most of all in the magnets Fe and FeSn, at 1.7 and 2.6 times the measured."}, "notes": ["BoltzTraP2 interpolated the bands from 1530 irreducible k-points. The sums over the Fermi surface are at 300 K, without spin–orbit coupling. The plasma frequency is Drude's, unscreened. All electrons are taken to have one mean free path λ, which isn't calculated. Correlations that make electrons heavier are left out."], "values": {"plasma_frequency_eV": 7.63, "rms_fermi_velocity_1e5_m_per_s": 11.7, "resistivity_times_mean_free_path_1e-16_ohm_m2": 10.6, "lowest_plasma_frequency_eV": 6.4, "highest_plasma_frequency_eV": 8.17, "resistivity_times_mean_free_path_along_best_axis_1e-16_ohm_m2": 9.54, "resistivity_times_mean_free_path_along_worst_axis_1e-16_ohm_m2": 13.5}, "structure": {"cell": {"a": 3.226, "c": 21.667}, "sites": [["Mg", "2g", 0, 0, 0.1007], ["Mg", "2g", 0, 0, 0.3007], ["In", "1c", 0.5, 0.5, 0], ["In", "2h", 0.5, 0.5, 0.2008], ["In", "2h", 0.5, 0.5, 0.4021], ["Ga", "1b", 0, 0, 0.5]], "relaxed_in": "r²SCAN", "starting_structure": "a calculated one from the Alexandria database"}, "ground_state": {"method": "r²SCAN", "program": "dft", "energy_above_hull_meV_per_atom": 42, "magnetic_order": "none"}, "notes_on_the_results": {"notes": ["The plasma frequency is 8.17 eV in the ab plane and 6.40 along c, with a root mean square of 7.63. On their own k-mesh, these sums have 0.36 states per eV and atom at the Fermi level.", "The resistivity times λ is 9.54 × 10⁻¹⁶ Ω m² in the ab plane and 13.5 along c, with a harmonic mean of 10.6."]}, "run_times": {"this_property": ["r²SCAN single point with band energies (10 atoms, 196 k-points, bands at 56 k-points): 24 s on 4 vCPUs (Intel Xeon).", "r²SCAN single point with band energies, 8 runs (10 atoms, 196 k-points): from 7 s (bands at 108 k-points) to 29 s (bands at 320 k-points) on 16 vCPUs, summing to 2.7 min.", "BoltzTraP2, band interpolation and Boltzmann transport, 5 runs (10 atoms, 9 bands): from 15 s (240 irreducible k-points) to 33 s (1,530 irreducible k-points) on 4 vCPUs, summing to 1.8 min.", "Together these used 52 vCPU-minutes."]}}